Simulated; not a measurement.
{"series": "Core levels after adsorption of water and the alcohols, ROH, on hydroxylated hexagonal La₂O₃(0001), with 10.0 OH per nm²", "what_changes": "the group R", "about": "These values are gathered from the members' own records, and the series may have further members that aren't given here. A pair of members is compared in the methods that have both. The methods disagree on it if two put it in opposite orders, each by more than any stated margin, and it's otherwise too close to tell if one is within that margin. Signs are counted likewise. A percentage is null where the mean size is within the margin. Agreement between methods doesn't show that they're right.", "quantities": [{"quantity": "O 1s binding energy from the clean face's vacuum level, in eV", "methods_and_checks": ["Plane-wave PAW DFT in VASP 6.6.1, as the difference of total energies with and without a core hole, corrected on a surface for the hole's periodic images. Each functional takes the same structure, which r²SCAN+rVV10 in our DFT code relaxed, mostly from a learned potential's proposal. Each element's binding energies are tied to one measured line, so the functionals' agreement on their size shows little, and it's their changes between members that test them. The runs have a frozen core, and on our test molecules r²SCAN's 2p shifts of Al, Si, P and S were on average 6 to 7% larger than all-electron PySCF's, by up to 0.6 eV, and some metals' were off by as large a share or more. A small shift whose initial- and final-state parts nearly cancel can be off by a larger one. A member with unlike atoms of an element gives the sort that its note names. Unless the quantity names an element, that atom can be of another element from one member to the next, as the one that binds comes first. Outside metals each face has its own zero, its vacuum level, so a change of binding energy between faces includes that of their potentials, and spectra wouldn't show it as it stands. Members can differ in their site and coverage, and their own records have the known errors."], "members": [{"member": "MeOH", "note": "1s of O in MeOH, bonded to H and C, and to La of the surface; its own record has a doubt; its sort is unchecked against measurements. Its energy was slow to settle, as La₂O₃'s is without a hole too.", "r²SCAN": 536.39, "HSE06": 536.39, "PBEsol": 536.39}, {"member": "iPrOH", "note": "1s of O in iPrOH, bonded to H and C, and to La of the surface; its own record has a doubt; its sort is unchecked against measurements. Its energy was slow to settle, as La₂O₃'s is without a hole too.", "r²SCAN": 535.82, "HSE06": 535.81, "PBEsol": 535.87}], "agreement": {"margin": 0.1, "all methods": {"on_each_member's_sign": {"agree": 2, "disagree": 0}, "on_each_pair's_order": {"agree": 1, "disagree": 0}}, "HSE06 against r²SCAN": {"on_each_member's_sign": {"agree": 2, "disagree": 0}, "on_each_pair's_order": {"agree": 1, "disagree": 0}, "mean_difference": -0.005, "mean_absolute_difference_as_percent_of_the_mean_size": 0.0, "mean_absolute_difference_in_changes_between_members_as_percent_of_their_mean_size": 1.8}, "PBEsol against r²SCAN": {"on_each_member's_sign": {"agree": 2, "disagree": 0}, "on_each_pair's_order": {"agree": 1, "disagree": 0}, "mean_difference": 0.025, "mean_absolute_difference_as_percent_of_the_mean_size": 0.0, "mean_absolute_difference_in_changes_between_members_as_percent_of_their_mean_size": 8.8}}}, {"quantity": "shift of the named atom's line from the free molecule's, in eV", "methods_and_checks": ["Plane-wave PAW DFT in VASP 6.6.1, as the difference of total energies with and without a core hole, corrected on a surface for the hole's periodic images. Each functional takes the same structure, which r²SCAN+rVV10 in our DFT code relaxed, mostly from a learned potential's proposal. Each element's binding energies are tied to one measured line, so the functionals' agreement on their size shows little, and it's their changes between members that test them. The runs have a frozen core, and on our test molecules r²SCAN's 2p shifts of Al, Si, P and S were on average 6 to 7% larger than all-electron PySCF's, by up to 0.6 eV, and some metals' were off by as large a share or more. A small shift whose initial- and final-state parts nearly cancel can be off by a larger one. A member with unlike atoms of an element gives the sort that its note names. Unless the quantity names an element, that atom can be of another element from one member to the next, as the one that binds comes first. Outside metals each face has its own zero, its vacuum level, so a change of binding energy between faces includes that of their potentials, and spectra wouldn't show it as it stands. Members can differ in their site and coverage, and their own records have the known errors."], "members": [{"member": "MeOH", "note": "1s of O in MeOH, bonded to H and C, and to La of the surface; counted from free MeOH's O bonded to H and C; its own record has a doubt; its sort is unchecked against measurements. Its energy was slow to settle, as La₂O₃'s is without a hole too.", "r²SCAN": -2.72, "HSE06": -2.71, "PBEsol": -2.79}, {"member": "iPrOH", "note": "1s of O in iPrOH, bonded to H and C, and to La of the surface; counted from free iPrOH's O bonded to H and C; its own record has a doubt; its sort is unchecked against measurements. Its energy was slow to settle, as La₂O₃'s is without a hole too.", "r²SCAN": -2.67, "HSE06": -2.68, "PBEsol": -2.69}], "agreement": {"margin": 0.1, "all methods": {"on_each_member's_sign": {"agree": 2, "disagree": 0}, "on_each_pair's_order": {"agree": 0, "disagree": 0, "too_close_to_tell": 1}}, "HSE06 against r²SCAN": {"on_each_member's_sign": {"agree": 2, "disagree": 0}, "on_each_pair's_order": {"agree": 0, "disagree": 0, "too_close_to_tell": 1}, "mean_difference": 0.0, "mean_absolute_difference_as_percent_of_the_mean_size": 0.4, "mean_absolute_difference_in_changes_between_members_as_percent_of_their_mean_size": null}, "PBEsol against r²SCAN": {"on_each_member's_sign": {"agree": 2, "disagree": 0}, "on_each_pair's_order": {"agree": 0, "disagree": 0, "too_close_to_tell": 1}, "mean_difference": -0.045, "mean_absolute_difference_as_percent_of_the_mean_size": 1.7, "mean_absolute_difference_in_changes_between_members_as_percent_of_their_mean_size": null}}}, {"quantity": "C 1s binding energy from the clean face's vacuum level, in eV", "methods_and_checks": ["Plane-wave PAW DFT in VASP 6.6.1, as the difference of total energies with and without a core hole, corrected on a surface for the hole's periodic images. Each functional takes the same structure, which r²SCAN+rVV10 in our DFT code relaxed, mostly from a learned potential's proposal. Each element's binding energies are tied to one measured line, so the functionals' agreement on their size shows little, and it's their changes between members that test them. The runs have a frozen core, and on our test molecules r²SCAN's 2p shifts of Al, Si, P and S were on average 6 to 7% larger than all-electron PySCF's, by up to 0.6 eV, and some metals' were off by as large a share or more. A small shift whose initial- and final-state parts nearly cancel can be off by a larger one. A member with unlike atoms of an element gives the sort that its note names. Unless the quantity names an element, that atom can be of another element from one member to the next, as the one that binds comes first. Outside metals each face has its own zero, its vacuum level, so a change of binding energy between faces includes that of their potentials, and spectra wouldn't show it as it stands. Members can differ in their site and coverage, and their own records have the known errors."], "members": [{"member": "MeOH", "note": "1s of C in MeOH, bonded to 3 H and O; its own record has a doubt; its sort is unchecked against measurements. Its energy was slow to settle, as La₂O₃'s is without a hole too.", "r²SCAN": 290.49, "HSE06": 290.55, "PBEsol": 290.36}, {"member": "iPrOH", "note": "1s of C in iPrOH, bonded to H, O and 2 C; its own record has a doubt; its sort is unchecked against measurements. Its energy was slow to settle, as La₂O₃'s is without a hole too.", "r²SCAN": 290.82, "HSE06": 290.9, "PBEsol": 290.8}], "agreement": {"margin": 0.1, "all methods": {"on_each_member's_sign": {"agree": 2, "disagree": 0}, "on_each_pair's_order": {"agree": 1, "disagree": 0}}, "HSE06 against r²SCAN": {"on_each_member's_sign": {"agree": 2, "disagree": 0}, "on_each_pair's_order": {"agree": 1, "disagree": 0}, "mean_difference": 0.07, "mean_absolute_difference_as_percent_of_the_mean_size": 0.0, "mean_absolute_difference_in_changes_between_members_as_percent_of_their_mean_size": 6.1}, "PBEsol against r²SCAN": {"on_each_member's_sign": {"agree": 2, "disagree": 0}, "on_each_pair's_order": {"agree": 1, "disagree": 0}, "mean_difference": -0.075, "mean_absolute_difference_as_percent_of_the_mean_size": 0.0, "mean_absolute_difference_in_changes_between_members_as_percent_of_their_mean_size": 33.3}}}]}